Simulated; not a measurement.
{"formula": "Y2Ni5B4", "space_group": "C2/m", "property": "relaxed structure and formation energy", "method": {"name": "r²SCAN", "program": "dft", "known_error": "On alloys and other crystals with few anions or none in our tests, it missed measured formation enthalpies by 0.05 eV per atom and volumes by 1.5% on average. Its competing phases and elements may have used any of our builds. Put on one zero, their energies agreed within 0.13 meV per atom in nine of ten, but about one magnetic run in fifty ended in another state."}, "notes": ["A learned potential took the relaxation's first steps, and DFT finished it. No distortion of lower symmetry was looked for, except any that an order of spins or orbitals brings, so the crystal may be unstable against one.", "The hull is built from a list of measured and predicted phases of these elements, in the same method. Most of those were relaxed by a learned potential and then loosely by DFT, which in a few left the potential's cell as it was.", "In our tests the cohesive energies of 22 transition metals missed by 0.4 eV per atom on average, and a compound carries its elements' errors in proportion.", "The states at the Fermi level are averaged over about 0.1 eV.", "A label such as Ni1 counts that element's sites, in the structure's order.", "The formation energy is relative to hcp Y (ferromagnetic in r²SCAN, unlike the real metal; the moments lower that metal by about 40 meV per Y atom), ferromagnetic fcc Ni and α-rhombohedral B.", "Our list of phases has no other structure of this formula, so none was compared."], "values": {"formation_energy_eV_per_atom": -0.532, "energy_above_hull_meV_per_atom": 28, "cohesive_energy_eV_per_atom": 5.65, "band_gap_eV": 0.0, "states_at_fermi_level_per_eV_per_atom": 0.45, "unenhanced_sommerfeld_coefficient_mJ_per_K2_per_mol_of_atoms": 1.06, "density_g_per_cm3": 6.59, "volume_Å3_per_atom": 11.78, "magnetic_order": "none", "dimensions_of_bonding": 3, "is_polar": false, "nearest_neighbours_Å": {"B–B": 1.68, "Ni–B": 2.0, "Y–B": 2.8}, "neighbours": {"Y": "6 B at 2.80 to 3.09 Å, 11 Ni at 2.86 to 3.39 Å and 3 Y (2 at 3.43 and 1 at 3.54 Å) [1 more B at 3.65 Å]", "Ni1": "2 B at 2.00 Å (180° apart), 4 Ni at 2.47 Å and 6 Y (4 at 3.05 and 2 at 3.39 Å)", "Ni2": "4 B at 2.01 to 2.15 Å, 5 Ni at 2.46 to 2.83 Å and 4 Y at 2.86 to 3.15 Å", "B1": "1 B at 1.68 Å, 5 Ni (1 at 2.00, 2 at 2.01 and 2 at 2.15 Å) and 2 Y at 2.80 Å", "B2": "2 B at 1.68 and 1.79 Å (118° apart), 4 Ni (2 at 2.04 and 2 at 2.11 Å) and 3 Y (1 at 2.82 and 2 at 2.85 Å)"}, "lowest_mixture_of_other_formulas": [{"formula": "YNi2B2", "space_group": "C2/c", "share_of_atoms": 0.783, "formation_energy_eV_per_atom": -0.594, "structure_is_from": "the Materials Project"}, {"formula": "YNi4B", "space_group": "P6/mmm", "share_of_atoms": 0.121, "formation_energy_eV_per_atom": -0.464, "structure_is_from": "the Materials Project"}, {"formula": "YNi12B6", "space_group": "R-3m", "share_of_atoms": 0.096, "formation_energy_eV_per_atom": -0.398, "structure_is_from": "the Materials Project"}], "energy_above_that_mixture_meV_per_atom": 28}, "structure": {"cell": {"a": 9.732, "b": 4.973, "c": 6.686, "beta": 126.79}, "sites": [["Y", "4i", 0.2758, 0, 0.848], ["Ni", "2a", 0, 0, 0], ["Ni", "8j", 0.0723, 0.2524, 0.3692], ["B", "4i", 0.222, 0, 0.3432], ["B", "4i", 0.3975, 0, 0.3508]], "relaxed_in": "r²SCAN", "before_relaxation": {"source": "a calculated one, made by putting other elements into a structure from the Materials Project or the Crystallography Open Database and relaxing it with the learned potential PET-OMat", "space_group": "C2/m", "cell": {"a": 9.761, "b": 5.002, "c": 6.68, "beta": 126.57}, "sites": [["Y", "4i", 0.2733, 0, 0.8497], ["Ni", "2a", 0, 0, 0], ["Ni", "8j", 0.073, 0.2522, 0.3697], ["B", "4i", 0.2218, 0, 0.3399], ["B", "4i", 0.3981, 0, 0.3514]]}}, "notes_on_the_results": {"notes": ["The relaxed crystal is itself among the listed phases, one built by analogy with a form of Nd₂Ni₅B₄.", "No lower state came from starting with parallel or opposed spins."]}, "run_times": {"relaxation_and_ground_state": ["The learned potential PET-OMat, first guess at the structure, which DFT may not use (11 atoms): 22 s on 4 vCPUs (AMD EPYC).", "r²SCAN single point, 2 runs (11 atoms): 17 s (288 k-points, light settings) and 18 s (72 k-points, spin-polarised) on 4 vCPUs (AMD EPYC).", "r²SCAN single point, 9 runs: from 9 s to 16 s (both of those: 11 atoms, 288 k-points, spin-polarised, light settings) on 16 vCPUs (AMD EPYC), summing to 1.9 min.", "r²SCAN relaxation (11 atoms, 300 k-points, 6 steps): 12 s on 16 vCPUs (AMD EPYC).", "r²SCAN single point with band energies (11 atoms, 320 k-points, bands at 429 k-points): 15 s on 16 vCPUs (AMD EPYC).", "Together these used 41 vCPU-minutes."]}}